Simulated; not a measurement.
{"formula": "Ni2SiO4", "space_group": "Fd-3m", "property": "relaxed structure and ground state", "method": {"name": "r²SCANh", "program": "dft", "in_general": "The crystal is relaxed with density functional theory in a plane-wave PAW code, using r²SCANh, a hybrid of r²SCAN with a tenth of exact exchange, with spin. DFT starts from a learned potential's guess (PET-MAD or PET-OMat) where that lies near the starting structure, and from the starting structure too where the guess goes far. A few collinear magnetic orders are tried wherever a moment survives, and the relaxation keeps the starting symmetry unless such an order lowers it. All this is at 0 K, for perfectly ordered crystals, without zero-point energy, spin–orbit coupling, a Hubbard U or long-range dispersion forces. Here r²SCAN relaxes each crystal first and searches its magnetic orders. r²SCANh then relaxes it again on a coarser k-mesh, and its energy is corrected to the usual mesh by the change that r²SCAN shows between the two. That leaves an error of about 2 meV per atom in an insulator, and up to 20 in a metal. Where both functionals give a crystal no moments and a gap of over 0.15 eV, and r²SCAN shows that the coarser mesh displaces its structure, that is corrected in the same way.", "caveats": ["Elemental Ni's magnetic order and energy are in doubt, since its d orbitals have several states. In our tests in HSE06, a ferromagnet of lower symmetry lay 0.05 eV per atom below the cubic one that was compared."]}, "notes": ["Elemental Ni's magnetic order and energy are in doubt, since its d orbitals have several states. In our tests in HSE06, a ferromagnet of lower symmetry lay 0.05 eV per atom below the cubic one that was compared."], "structure": {"origin_choice": 2, "cell": {"a": 8.025}, "sites": [["Ni", "16c", 0, 0, 0], ["Si", "8b", 0.375, 0.375, 0.375], ["O", "32e", 0.2562, 0.2562, 0.2562]], "relaxed_in": "r²SCANh", "starting_structure": "a measured one from the Crystallography Open Database", "before_relaxation": {"space_group": "Fd-3m", "origin_choice": 2, "cell": {"a": 8.045}, "sites": [["Ni", "16c", 0, 0, 0], ["Si", "8b", 0.375, 0.375, 0.375], ["O", "32e", 0.2561, 0.2561, 0.2561]]}}, "values": {"volume_Å3_per_atom": 9.23, "density_g_per_cm3": 5.38, "formation_energy_eV_per_atom": -2.165, "band_gap_eV": 4.31, "least_direct_gap_eV": 4.35, "magnetic_order": "antiferromagnetic", "net_spin_moment_μB_per_formula_unit": 0.0, "largest_atomic_spin_moment_μB": 1.7}, "measured": ["Measured at 293 K: a = 8.045 Å (Yamanaka, Physics and Chemistry of Minerals, 1986; COD 9005817). That crystal was made under high pressure. The relaxed volume is 0.7% smaller. In the measured cell, the relaxed fractional coordinates put every atom within 0.01 Å of its measured place."], "notes_on_the_results": {"notes": ["Relaxed Ni₂SiO₄: space group Fd-3m, 14 atoms in the primitive cell, 9.23 Å³ per atom, 5.38 g/cm³", "Neighbours: Ni has 6 O at 2.06 Å [NiO₆ octahedron]. Si has 4 O at 1.65 Å [SiO₄ tetrahedron]. O has 1 Si at 1.65 Å and 3 Ni at 2.06 Å. The shortest Ni–Ni distance is 2.84 Å, Ni–Si 3.33 Å and Si–Si 3.47 Å.", "Formation energy: −2.165 eV per atom, from ferromagnetic fcc Ni (space group Fm-3m), Si (space group Fd-3m) and O₂ molecules.", "Magnetism: antiferromagnetic, with no net moment. Spins are opposed in 1/3 of the Ni–Ni pairs at 2.84 Å. The spins form (100) layers 2.0 Å apart, two up and two down. The moments within atomic spheres, whose radii are about 0.4 of each atom's shortest bond and so grow with it, are Ni ±1.70; O ±0.11 and ±0.04 μB. r²SCAN searched the magnetic orders from seven collinear starts, and its best with opposed spins was then relaxed in r²SCANh, as were parallel spins. In r²SCANh it lies 1.6 meV per Ni below them. In r²SCAN itself, the best order with opposed spins lies 3.6 meV per Ni below parallel spins.", "r²SCAN had relaxed the crystal to 9.28 Å³ per atom.", "Band gap (r²SCANh): 4.31 eV, indirect. The least direct gap is 4.35 eV. That is in the zone of the magnetic cell, which is twice as large as the crystal's primitive cell and folds its bands. On this structure r²SCAN's gap is 2.64 eV, and its least direct gap is 2.67 eV."]}, "run_times": {"this_calculation": ["r²SCAN single point, 14 runs: from 3 s (14 atoms, 4×4×4 k-mesh, light settings) to 96 s (28 atoms, 216 k-points, spin-polarised) on 4 vCPUs, summing to 3.5 min.", "r²SCAN single point (28 atoms, 150 k-points, spin-polarised): 23 s on 16 vCPUs (Intel Xeon).", "r²SCAN relaxation, 2 runs (spin-polarised, 4 steps): 9 s (14 atoms, 4×4×4 k-mesh) and 44 s (28 atoms, 216 k-points) on 4 vCPUs.", "r²SCANh single point, 3 runs (spin-polarised): from 24 s (14 atoms, 4×4×4 k-mesh) to 1.9 min (28 atoms, 32 k-points) on 16 vCPUs, summing to 3.1 min.", "PBEsol+U single point, 2 runs (spin-polarised): 6 s (14 atoms, 3×3×3 k-mesh) and 21 s (28 atoms, 18 k-points) on 4 vCPUs (Intel Xeon Platinum 8259CL).", "r²SCANh single point, 2 runs (spin-polarised): 38 s (14 atoms, 4×4×4 k-mesh) and 7.3 min (28 atoms, 32 k-points) on 16 vCPUs.", "r²SCANh relaxation, 2 runs (spin-polarised, 5 steps): 94 s (28 atoms, 32 k-points) and 2.3 min (14 atoms, 4×4×4 k-mesh) on 16 vCPUs.", "r²SCAN single point with band energies, 2 runs (28 atoms, 150 k-points, spin-polarised): 11 s (bands at 6 k-points) and 34 s (bands at 44 k-points) on 16 vCPUs.", "Together these used 4.6 vCPU-hours."]}}